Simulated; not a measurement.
{"property": "adsorption energy", "adsorbate": "pyrrole", "adsorbate_name": "pyrrole", "adsorbate_formula": "C4H5N", "surface": "bare RuAl(110)", "series": ["Adsorption of aromatic rings on bare RuAl(110), changing the ring", "Adsorption of pyrrole on bare silicides and aluminides, changing the compound"], "definition": "The energy of the slab with one adsorbate, less those of the relaxed clean slab and the free adsorbate, so that a negative one means binding. It has no zero-point, thermal or spin–orbit term.", "method": "Plane-wave PAW DFT, with a dipole correction and Gaussian smearing of 0.2 eV, extrapolated to none. r²SCAN+rVV10 relaxed the slabs at a cutoff of 570 eV with a shifted 2×2 mesh, and their energies are single points with a Γ-centred 3×3 mesh. rev-vdW-DF2 and vdW-DF2 each relaxed the lowest structure and its references again, with no search of its own (so a looser form may be lower in it) and with the slab scaled to its own lattice, at 510 eV (570 for vdW-DF2). The free adsorbate is in a box, at Γ with 0.01 eV of smearing, relaxed from a conformer that the learned potential OrbMol chose. The DFT code's cutoffs are the middle of a smooth edge, and its single points have its search for lower electronic states. The slab's runs have no spin, though r²SCAN+rVV10 would lower the clean one's free energy at this smearing by 0.04 eV by making it magnetic, which is probably an artefact.", "slab": "The slab was cut from the bulk crystal, with 4 atomic layers. The lowest 2 are held at the bulk's places. Its cell has 32 Ru and 32 Al, and one adsorbate on one side, which is 1.00 per nm².", "search": "The learned potential PET-MAD with D3 and another learned potential proposed poses from 240 starts and 64 further moves. DFT took a few steps in 10 trials, and went on to relax 3. The search was for the whole molecule, and didn't look for its reactions, whose products may lie much lower. Starts were put in contact, so a barrier may lie between the gas and a structure here.", "known_errors": "Against 16 measured energies of NH₃ and small organic molecules on Cu, Ag, Au and Pt, r²SCAN+rVV10 failed our check. It missed them by 0.22 eV on average (31% of their mean), always binding too strongly, and changes between like cases by 0.22 eV (42%). The other methods' errors in the energies were 11% in rev-vdW-DF2, 34% in vdW-DF2 and 55% in RPBE (4 cases). Against the RPA on its own structures, on Cu, Ru, Mo and TiN, r²SCAN+rVV10 bound molecules more strongly by 0.42 eV on average (44%, in 38 cases), and atoms and radicals by 0.45 eV (12%, in 17). rev-vdW-DF2 did so by 21% and 13%. In 70 random cases, two searches that were at least as thorough as this one differed by over 0.05 eV in five (by up to 1.2 eV, or about 50%), and in a sixth only one of them found a minimum with the molecule whole. So a lower structure is missed in a few per cent or more. In 25 cases, 1.3 to 2 times the area moved the energy by 0.02 eV on average (1%), and 0.19 at most. On ten metallic faces two more held layers moved CO's and O's energies by 0.06 eV on average (2%), and by 0.13 at most.", "adsorption_energy_eV": {"r²SCAN+rVV10": -1.78, "rev-vdW-DF2": -1.63, "vdW-DF2": -0.29}, "agreement": "The 3 functionals agree on the sign. They span 1.49 eV, or 84% of r²SCAN+rVV10's value.", "log10_of_the_desorption_rate_per_s": {"about": "Only an estimate, which takes the binding energy for the barrier. Its prefactor of 1e16 per second is assumed, and could be off by two or three powers of ten. Each 0.1 eV of error in the energy is about another, and r²SCAN+rVV10 mostly binds too strongly, so the true rate is probably higher, and may lie outside the range. A reaction may come first.", "150 °C": {"r²SCAN+rVV10": -5, "range_over_the_functionals": [-5, 13]}, "300 °C": {"r²SCAN+rVV10": 0, "range_over_the_functionals": [0, 13]}}, "in_r²SCAN+rVV10": {"geometry": {"about": "A bond here is a distance within 0.4 Å of the sum of two covalent radii, or 0.3 Å with H.", "binding": "4 of its C are each bonded to 1 Ru of the surface; its N is bonded to 1 Al of the surface.", "bonds_to_the_surface": {"adsorbate C (which had bonds to 1 C, 1 H and 1 N) to surface Ru": {"ang": [2.17, 2.17], "bond_index_ICOBI": [0.45, 0.45]}, "adsorbate C (which had bonds to 2 C and 1 H) to surface Ru": {"ang": [2.2, 2.21], "bond_index_ICOBI": [0.44, 0.44]}, "adsorbate N (which had bonds to 2 C and 1 H) to surface Al": {"ang": [2.03], "bond_index_ICOBI": [0.39]}}, "height_of_its_lowest_N_over_the_outermost_Al_and_Ru_ang": 2.04, "its_most_changed_bonds_free_and_adsorbed_ang": {"C–N": [[1.369, 1.484], [1.369, 1.483]], "C–C": [[1.418, 1.477], [1.374, 1.429], [1.375, 1.429]], "N–H": [[1.003, 1.016]]}, "largest_move_in_the_slab_but_for_H_ang": {"Ru": 0.16}, "shortest_distance_to_its_periodic_images_ang": 6.45}, "parts_of_the_energy_eV": {"straining_the_slab": 0.24, "straining_the_adsorbate": 1.99, "between_its_periodic_images_without_the_slab": 0.01, "joining_the_two_in_those_shapes": -4.02}, "rVV10's_term_within_the_whole_eV": -0.5, "bader_charges_e": {"net_on_the_adsorbate's_atoms": -0.69, "at_its_closest_bonds_before_and_after": {"adsorbate C (which had bonds to 1 C, 1 H and 1 N)": [0.39, 0.1], "adsorbate C (which had bonds to 2 C and 1 H)": [-0.02, -0.12], "surface Ru": [-1.84, -1.49], "adsorbate N (which had bonds to 2 C and 1 H)": [-1.3, -1.24]}}, "dipole_of_the_free_adsorbate_debye": 1.89, "work_function_clean_and_covered_eV": [4.82, 3.82], "d_band_centre_of_the_clean_site_from_the_fermi_level_eV": {"Ru": -0.92}, "other_relaxed_structures": [{"binding": "2 of its C are each bonded to 1 Ru of the surface; 2 of its C are each bonded to 1 Al and 1 Ru of the surface; its N is bonded to 1 Al of the surface.", "closest_bonds": ["adsorbate C (which had bonds to 1 C, 1 H and 1 N) to surface Ru, 2.12 Å", "adsorbate C (which had bonds to 1 C, 1 H and 1 N) to surface Ru, 2.12 Å"], "energy_from_the_same_zero_eV": -1.57}, {"binding": "4 of its C are each bonded to 1 Ru of the surface.", "closest_bonds": ["adsorbate C (which had bonds to 2 C and 1 H) to surface Ru, 2.29 Å", "adsorbate C (which had bonds to 2 C and 1 H) to surface Ru, 2.30 Å"], "energy_from_the_same_zero_eV": -1.56}], "structure": {"about": "In Å, from the slab's nearest atom, with z along the outward normal.", "cell_ang": [[11.907, 0.0, 0.0], [-5.954, 8.42, 0.0], [0.0, 0.0, 27.0]], "adsorbate": ["C -0.74 2.58 2.13", "C 0.73 2.58 2.13", "C 1.19 1.23 2.03", "N 0.00 0.34 2.00", "C -1.19 1.22 2.03", "H -1.31 3.34 2.66", "H 1.29 3.35 2.66", "H 2.03 0.83 2.58", "H 0.00 -0.36 2.73", "H -2.03 0.82 2.58"], "nearest_atoms_of_the_slab": ["Al 0.00 0.00 0.00", "Ru -1.51 2.18 0.11", "Ru 1.50 2.19 0.11", "Al -2.95 0.04 -0.06", "Al 2.95 0.05 -0.06", "Al -0.01 4.29 -0.10", "Al -2.96 4.25 -0.06", "Al 2.96 4.25 -0.06", "Ru 1.48 -2.13 -0.08", "Ru -1.48 -2.13 -0.08", "Ru 4.46 2.14 -0.07", "Ru -4.45 2.13 -0.07"]}}, "as_the_other_functionals_relaxed_it": {"rev-vdW-DF2": {"lattice_longer_by_percent": 0.5, "bond_from_its_C_to_Ru_ang": 2.18}, "vdW-DF2": {"lattice_longer_by_percent": 2.7, "bond_from_its_C_to_Ru_ang": 2.26}}, "orbital_levels_from_the_vacuum_eV": {"about": "An empty level within 1.2 eV of the vacuum is left out.", "r²SCAN+rVV10": {"free_adsorbate": {"highest_filled": -5.29}}}, "runs_below": "They are those on the slab with its adsorbate, and any that ran out of memory. The references' had like inputs, and are left out with their warnings. The first steps were stopped after six on purpose, which the DFT code can call a failure.", "run_times": ["relaxations with a learned potential, and not DFT (74 atoms): 22 s on one shared H100.", "search for poses with the learned potential PET-MAD-S 1.6.0 and D3 (74 atoms): 657 s on 16 vCPUs (AMD EPYC).", "r²SCAN+rVV10 first steps from several poses in the DFT code, 3 runs (74 atoms): 401 to 560 s each on 8 vCPUs (AMD EPYC, Intel Xeon).", "r²SCAN+rVV10 relaxation (74 atoms): 519 s on 8 vCPUs (Intel Xeon).", "r²SCAN+rVV10 single point, 3 runs (74 atoms): 284 to 371 s each on 8 vCPUs (AMD EPYC, Intel Xeon).", "rev-vdW-DF2 relaxation (74 atoms): 168 s on 8 vCPUs (Intel Xeon).", "rev-vdW-DF2 single point (74 atoms): 52 s on 8 vCPUs (AMD EPYC).", "vdW-DF2 relaxation (74 atoms): 209 s on 8 vCPUs (Intel Xeon).", "vdW-DF2 single point (74 atoms): 88 s on 8 vCPUs (AMD EPYC)."]}